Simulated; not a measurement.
{"formula": "LaNiIn4", "space_group": "Cmcm", "property": "surface energy and work function", "of": {"face": "(0 1 0)", "termination": "half a plane of In, with In at 1.30 Å beneath it as cut"}, "method": {"name": "r²SCAN on a slab", "program": "dft", "known_error": "In our r²SCAN tests, work functions were 0.2 eV too low on average and up to 0.7 (37 faces of 16 crystals), and five elements' mean surface energies within 21% of measurement; compounds' are untested."}, "notes": ["The surface stress is rough: in our test on one face of a metal, it went from 0.8 to 1.9 N/m with the mesh and the thickness.", "The cut leaves half of one plane on each side, and a face that ends in a whole plane can have very different values.", "The cut breaks 18.4 In–In (3.17 to 3.24 Å) and 18.4 La–In (3.28 to 3.50 Å) bonds per nm², for the two new faces together.", "The slab is bare and stoichiometric. A learned potential (PET-OMat) chose its cut and starting positions, from which r²SCAN relaxed it. A reconstruction may have been missed, and no other thickness was tried."], "values": {"surface_energy_J_per_m2": 0.88, "work_function_eV": 4.04, "tensile_surface_stress_averaged_over_directions_N_per_m": 0.8, "outer_atoms_move_out_from_slab_middle_A": {"In": -0.22}}, "structure": {"cell": {"a": 4.497, "b": 16.949, "c": 7.24}, "sites": [["La", "4c", 0, 0.3831, 0.25], ["Ni", "4c", 0, 0.7263, 0.25], ["In", "4a", 0, 0, 0], ["In", "4c", 0, 0.5768, 0.25], ["In", "8f", 0, 0.1899, 0.0495]], "relaxed_in": "r²SCAN", "starting_structure": "a measured one from the Crystallography Open Database", "slab": {"atoms": 48, "thickness_A": 16.9, "surface_cell": {"a": 7.24, "b": 8.99, "gamma": 90.0}}}, "ground_state": {"method": "r²SCAN", "program": "dft", "energy_above_hull_meV_per_atom": 0, "magnetic_order": "none"}, "notes_on_the_results": {"notes": ["Another cut of this face gives 0.92 J/m², as the mean of its two sides."]}, "run_times": {"this_property": ["The learned potential PET-OMat, first guess at the structure, which DFT may not use (12 atoms): 12 s on 4 vCPUs (AMD EPYC).", "The learned potential PET-OMat, screening and relaxations of candidate slabs, 3 runs (at most 112 atoms): from 25 s (1 face) to 4.2 min (14 faces) on 16 vCPUs, summing to 5.4 min.", "r²SCAN relaxation in a fixed cell, 4 runs (cell with vacuum, 5 steps): from 38 s (24 atoms, 45 k-points) to 1.9 min (48 atoms, 20 k-points) on 16 vCPUs (AMD EPYC), summing to 4.2 min.", "r²SCAN single point, 8 runs: from 32 s (12 atoms, 832 k-points) to 2.1 min (48 atoms, 35 k-points, cell with vacuum) on 16 vCPUs (AMD EPYC), summing to 9.5 min.", "Together these used 5.1 vCPU-hours.", "These runs were for 4 cuts of its faces together."]}}